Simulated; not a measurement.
{"formula": "La2CuSbS5", "space_group": "Ima2", "property": "effective masses", "method": {"name": "r²SCAN without spin–orbit coupling or phonons, as the bare bands' conductivity masses, averaged over each edge's carriers at 300 K", "program": "The DFT code and BoltzTraP2 26.3.1", "known_error": "In our tests against HSE06 with spin–orbit coupling, r²SCAN's mean masses were 8% off for the electrons of 12 semiconductors and 13% off for the holes of nine, which were mostly too light."}, "notes": ["A carrier's mass is the harmonic mean over directions.", "The distance to the next band is the least at one k-point, among the states within 0.1 eV of the edge.", "Spin–orbit coupling on its heavy atoms can change the masses markedly.", "Coordinates of k are in the reciprocal axes of the conventional cell.", "The remaining notes are on the crystal's structure and ground state.", "r²SCAN puts Cu's and Ag's filled d levels too high, so such a compound's gap is typically 0.6 to 1.1 eV too narrow, and can close."], "caution": "Some of these results are doubtful; see the notes after them.", "values": {"electron_mass_mₑ": 0.94, "electron_masses_by_direction_mₑ": {"along a": 0.49, "along b": 1.1, "along c": 3.8}, "electron_density_of_states_mass_mₑ": 2.0, "effective_density_of_conduction_states_at_300_K_per_cm3": 6.9e+19, "conduction_bottom_at": "near k = (0, 0.4, 0)", "distance_to_the_next_conduction_band_eV": 0.4, "hole_mass_mₑ": 2.2, "hole_masses_by_direction_mₑ": {"along a": 1.2, "along b": 3.9, "along c": 4.0}, "hole_density_of_states_mass_mₑ": 3.2, "effective_density_of_valence_states_at_300_K_per_cm3": 1.5e+20, "valence_top_at": "Γ", "distance_to_the_next_valence_band_eV": 0.0}, "structure": {"cell": {"a": 13.302, "b": 7.603, "c": 7.71}, "sites": [["La", "4a", 0, 0, 0], ["La", "4b", 0.25, 0.1372, 0.387], ["Cu", "4a", 0, 0, 0.5357], ["Sb", "4b", 0.25, 0.6766, 0.2217], ["S", "4b", 0.25, 0.5111, 0.4994], ["S", "8c", 0.1019, 0.6574, 0.8327], ["S", "8c", 0.1044, 0.1815, 0.6717]], "relaxed_in": "r²SCAN", "starting_structure": "a calculated one from the Materials Project"}, "ground_state": {"method": "r²SCAN", "program": "dft", "energy_above_hull_meV_per_atom": 2, "magnetic_order": "none"}, "notes_on_the_results": {"notes": ["HSE06 puts the conduction bottom at zone-boundary point k = (0, 0.5, 0.5), so the electrons' masses may differ from these."]}, "run_times": {"this_property": ["r²SCAN single point with band energies, 6 runs (18 atoms, 3×3×3 k-mesh): from 13 s (bands at 30 k-points) to 63 s (bands at 320 k-points) on 16 vCPUs (AMD EPYC), summing to 4.2 min.", "r²SCAN single point with band energies (18 atoms, 3×3×3 k-mesh, bands at 1 k-point): 9 s on 4 vCPUs (AMD EPYC).", "BoltzTraP2, band interpolation and Boltzmann transport (18 atoms, 7 bands, 586 irreducible k-points): 11 s on 4 vCPUs (AMD EPYC).", "Together these used 69 vCPU-minutes."]}}